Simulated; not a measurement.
{"formula": "K3NaPu2O6", "space_group": "C2/c", "property": "relaxed structure and formation energy", "method": {"name": "r²SCAN", "program": "dft", "known_error": "On compounds of Pa to Cm in our tests, with or without rVV10, it missed over 50 measured formation enthalpies by 0.07 to 0.08 eV per atom and 147 volumes by 2.2% on average."}, "notes": ["A learned potential took the relaxation's first steps, and DFT finished it. No distortion of lower symmetry was looked for, except any that an order of spins or orbitals brings, so the crystal may be unstable against one.", "The values with spin–orbit coupling rest on a further run, with no atom moved and the spins started along c. All the others leave it out. With Pa to Cm we haven't tested the coupling's effect on the formation energy against measurement, and it can differ much between functionals and between programs.", "The hull is built from a list of measured and predicted phases of these elements, in the same method. Most of those were relaxed by a learned potential and then loosely by DFT, which in a few left the potential's cell as it was.", "In our tests the cohesive energies of Th to Cm missed by up to 1 eV per atom.", "The density takes Pu's mass number as 244.", "A label such as K1 counts that element's sites, in the structure's order.", "The formation energy is relative to bcc K, bcc Na, distorted δ-Pu (not its usual form, antiferromagnetic in r²SCAN, unlike the real metal) and O₂ molecules.", "Our list of phases has no other structure of this formula, so none was compared.", "A partly filled 5f shell has several states in r²SCAN, and a calculation can end in one that is up to 0.1 eV per atom above the lowest, with another gap and another ranking of the magnetic orders.", "The moments on plutonium are the spins alone, without the orbital moment, which opposes the spin and is usually as large or larger. The real moments on plutonium, and their order, may be quite different, or they may vanish.", "Plutonium has no stable isotope, so this crystal is radioactive.", "With spin–orbit coupling a gap in r²SCAN is usually too narrow, so it needn't be nearer the real one than the gap without.", "r²SCAN can choose the wrong magnetic order, or give one to a crystal that really has none."], "caution": "Some of these results are doubtful; see the notes after them.", "values": {"formation_energy_eV_per_atom": -2.581, "energy_above_hull_meV_per_atom": 0, "cohesive_energy_eV_per_atom": 4.84, "band_gap_eV": 0.84, "gap_is_direct": false, "least_direct_gap_eV": 0.96, "density_g_per_cm3": 6.12, "volume_Å3_per_atom": 16.38, "magnetic_order": "ferromagnetic", "kind_of_order_is_decided_in_this_method": false, "net_moment_μB_per_formula_unit": 8.0, "formation_energy_with_spin_orbit_eV_per_atom": -2.602, "band_gap_with_spin_orbit_eV": 0.74, "dimensions_of_bonding": 3, "is_polar": false, "nearest_neighbours_Å": {"Pu–O": 2.25, "Na–O": 2.51, "K–O": 2.64}, "neighbours": {"K1 and K2": "6 O at 2.64 to 2.87 Å [KO₆ octahedron, angles 73 to 108°]", "Na": "6 O (2 at 2.51, 2 at 2.52 and 2 at 2.55 Å) [NaO₆ octahedron, angles 80 to 100°]", "Pu1 and Pu2": "6 O at 2.25 to 2.26 Å [PuO₆ octahedron, angles 78 to 96°]", "O1, O2 and O3": "2 Pu at 2.25 to 2.26 Å (101 to 102° apart), 1 Na at 2.51 to 2.55 Å and 3 K at 2.64 to 2.87 Å"}, "shortest_distances_of_other_pairs_Å": {"K–K": 3.27, "Na–Pu": 3.48, "Pu–Pu": 3.49, "K–Na": 3.63, "K–Pu": 3.68}, "lowest_mixture_of_other_formulas": [{"formula": "K2PuO3", "space_group": "C2/c", "share_of_atoms": 0.75, "formation_energy_eV_per_atom": -2.559, "structure_is_by_analogy": true}, {"formula": "Na2PuO3", "space_group": "C2/c", "share_of_atoms": 0.25, "formation_energy_eV_per_atom": -2.598, "structure_is_by_analogy": true}], "energy_above_that_mixture_meV_per_atom": -12}, "structure": {"cell": {"a": 6.097, "b": 10.465, "c": 12.486, "beta": 99.32}, "sites": [["K", "4c", 0.25, 0.25, 0], ["K", "8f", 0.2323, 0.0779, 0.5], ["Na", "4e", 0, 0.9161, 0.25], ["Pu", "4e", 0, 0.2499, 0.25], ["Pu", "4e", 0, 0.5835, 0.25], ["O", "8f", 0.0974, 0.4164, 0.1532], ["O", "8f", 0.1523, 0.0997, 0.1553], ["O", "8f", 0.1526, 0.2676, 0.6542]], "relaxed_in": "r²SCAN", "before_relaxation": {"source": "a guess, made by putting other elements into another crystal's structure, and relaxing or resizing it with learned potentials", "space_group": "C2/c", "cell": {"a": 6.049, "b": 10.48, "c": 12.447, "beta": 99.34}, "sites": [["K", "4c", 0.25, 0.25, 0], ["K", "8f", 0.2343, 0.0782, 0.4999], ["Na", "4e", 0, 0.9164, 0.25], ["Pu", "4e", 0, 0.2505, 0.25], ["Pu", "4e", 0, 0.5833, 0.25], ["O", "8f", 0.1005, 0.4164, 0.154], ["O", "8f", 0.1509, 0.0991, 0.1556], ["O", "8f", 0.151, 0.2667, 0.6544]]}}, "notes_on_the_results": {"notes": ["Through its 6 O, Na shares edges with 6 Pu. Through its 6 O, each Pu shares edges with 3 Na and 3 Pu. That count leaves out K.", "The relaxed crystal is itself among the listed phases, one built by analogy with a form of K₃NaTh₂O₆.", "The magnetic order is undecided, since the lowest states are too close to rank with confidence.", "The band gap is indirect, from the zone-boundary point k = (0.5, 0.5, −0.5) to a point near k = (0.21, 0, 0.24). Both edges of the gap belong to the majority spin. The least direct gap within one spin lies at a point near k = (0.43, 0.3, −0.32). r²SCAN puts the filled 5f levels of plutonium too high and the empty ones too low, so the real gap may be much wider than r²SCAN's, as it was by 1.5 to 2 eV in our tests of three dioxides. Here k is in the reciprocal axes of the conventional cell.", "A run with spin–orbit coupling can settle in several states, so it was started both afresh and from the saved density of a run without the coupling. The start from the density gives the values with the coupling, since it ended 28 meV per Pu atom below the fresh start, which had a gap of 0.53 eV. These starts can't rule out a still lower state. Each run that read the density was on the DFT code, and its time includes a repeat of the run that saved it."]}, "run_times": {"relaxation_and_ground_state": ["The learned potential PET-OMat, first guess at the structure, which DFT may not use (24 atoms): 13 s on 4 vCPUs (AMD EPYC).", "r²SCAN single point, 31 runs (spin-polarised): from 32 s (24 atoms, 50 k-points, light settings) to 7.9 min (48 atoms, 36 k-points, light settings) on 16 vCPUs, summing to 78 min.", "r²SCAN single point (96 atoms, 20 k-points, spin-polarised, light settings): 38 min on 32 vCPUs (Intel Xeon).", "r²SCAN relaxation (24 atoms, 50 k-points, spin-polarised, 7 steps): 5.9 min on 16 vCPUs (Intel Xeon).", "r²SCAN single point with band energies, 3 runs (24 atoms, spin-polarised): from 25 s (32 k-points, bands at 18 k-points) to 2.7 min (108 k-points, bands at 120 k-points) on 16 vCPUs, summing to 5.5 min.", "r²SCAN+SOC single point with band energies, 4 runs (24 atoms, 32 k-points): from 3.8 min (bands at 18 k-points) to 37 min (with a search for the band edges over many further k-points) on 16 vCPUs, summing to 75 min.", "Together these used 64 vCPU-hours."]}}